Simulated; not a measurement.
{"formula": "Cu3S2", "space_group": "P-42_1m", "property": "magnetocrystalline anisotropy and orbital moments", "method": {"name": "r²SCAN with spin–orbit coupling, in the projected form, by second variation, summed by tetrahedra, without the spins' canting", "program": "dft", "known_error": "On 20 ferromagnetic metals in our tests, given their measured structures and orders, it had the measured easy direction for 16 and the anisotropy constant within a factor of two for 10, but another order can reverse its sign. r²SCAN has no unique form for spins that can tilt. On 60 random magnets with small cells, in the DFT code but with smearing, older PAW data and coarser k-meshes, the spin–orbit part in its multicollinear form, which we trust less, differed from the projected form's by a median of 21%, and had the other sign for 6."}, "notes": ["The anisotropy is for 0 K, and includes the dipolar energy. We haven't tested the orbital moments against measurements.", "An element's sites are numbered as they come in the structure."], "caution": "The crystal's structure or ground state is in some doubt; see the notes after the results.", "structure": {"cell": {"a": 6.163, "c": 4.029}, "sites": [["Cu", "2a", 0, 0, 0], ["Cu", "4e", 0.1466, 0.6466, 0.2631], ["S", "4e", 0.276, 0.776, 0.7527]], "relaxed_in": "r²SCAN", "starting_structure": "a calculated one from the Alexandria database"}, "values": {"anisotropy_constant_MJ_per_m3": 0.21, "anisotropy_energy_meV_per_magnetic_atom": 0.034, "easy_axis": "c", "direction_is_clear_of_the_k_point_error": true, "spin_magnetisation_T": 0.09, "orbital_moments_μB": {"spins along c": {"Cu1": 0.026, "Cu2": 0.014, "S": -0.004}, "spins along a": {"Cu1": 0.011, "Cu2": 0.011, "S": -0.001}}}, "ground_state": {"method": "r²SCAN", "program": "dft", "energy_above_hull_meV_per_atom": 0, "magnetic_order": "ferromagnetic", "kind_of_order_is_decided_in_this_method": false}, "notes_on_the_results": {"notes": ["Spin–orbit coupling is added to the collinear state by second variation. In r²SCAN the spin moments within atomic spheres are Cu1 0.15, Cu2 0.12, S 0.09 μB.", "The easy axis is c. Spins at right angles to it, along a, cost 0.0341 meV per magnetic atom more, so K = 0.214 MJ/m³, to within about 0.055 from the k-points and how they are summed.", "In meV per magnetic atom, the energy along a less that along c is made of +0.0252 from spin–orbit coupling in second variation with smearing, +0.0090 from removing the smearing and +0.0000 from the dipolar fields between the atoms (without a sample's shape). Half the change in each element's spin–orbit energy is Cu +0.0286, S −0.0055. That splits what two elements cause together equally between them, and would add up to the first part if second order were exact.", "Orbital moments are means over a site's atoms, projected on orthogonalised (Löwdin) atomic orbitals, in second variation, and positive where parallel to the atom's spin.", "The anisotropy field 2|K|/M would be 5.8 T and the hardness 5.54, but no field, magnetic hardness or energy product is given as a value where μ₀M is under 0.2 T.", "The dipolar part is summed over the spin density of the run without spin–orbit coupling. It leaves out each atom's field on itself, taking an atom to be all the points that lie nearest to it.", "In its projected form, r²SCAN sees the spin density only along the direction that is being tested, so a tilt of the spins away from that direction has no exchange field. Symmetry lets the spins cant when they lie along some of these directions. The projected form leaves out the energy of that canting, which can exceed the whole anisotropy, and reverse its sign.", "The finest k-mesh has 6,750 points. The directions' energies are summed on it by tetrahedra, which have no smearing but converge more slowly with the k-mesh. The density, the spin and orbital moments and the elements' shares have a Gaussian smearing of 0.1 eV. The PAW data and the cutoff, of 495 eV, are the defaults of the DFT code.", "The remaining notes are on the crystal's structure and ground state.", "The magnetic order is undecided, since a rougher run with opposed spins, which are slight within the atomic spheres, ended near or below parallel spins and wasn't followed up. DFT often gives a metal weak moments that the real one lacks, so this one's may not be real."]}, "run_times": {"this_property": ["r²SCAN single point (10 atoms, 250 k-points, spin-polarised): 53 s on 4 vCPUs (Intel Xeon).", "NumPy and SciPy, dipolar sum over the spin density: 11 s on 4 vCPUs (Intel Xeon).", "r²SCAN single point with force-theorem magnetic anisotropy, continued from the converged state, 2 runs (10 atoms, 250 k-points, spin-polarised): 7.2 min (2,000-point k-mesh for the non-self-consistent bands) and 16 min (6,750-point k-mesh for the non-self-consistent bands) on 4 vCPUs (Intel Xeon).", "Together these used 96 vCPU-minutes."]}}